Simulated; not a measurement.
{"formula": "BaRu2Sb2", "space_group": "I4/mmm", "property": "Mössbauer parameters", "of": {"nucleus": "99Ru"}, "method": {"name": "r²SCAN+rVV10", "program": "dft", "known_error": "In our tests its isomer shifts missed 11 measured ones by 0.06 mm/s on average, of a range of 1.9."}, "notes": ["The parameters are for atoms at rest. Velocities are for the γ ray of 89.4 keV. The coupling is eQVzz, for the excited level's tabulated quadrupole moment Q of +231 mb (Stone, IAEA, INDC(NDS)-0833, 2021).", "The isomer shift is against Ru metal, from the density at the nucleus by a straight line that is fitted to the measured shifts of 11 sites. Four of those are complex ions, which we calculated in salts of our own choice. We haven't compared this nucleus's calculated couplings with measured ones.", "Spin–orbit coupling is left out, which can move the gradients at and beside Sb. In our tests it moved some heavy elements' by next to nothing, and Bi's in Bi₂Se₃ by over half."], "values": {"sites": {"Ru": {"isomer_shift_mm_per_s": -0.65, "quadrupole_coupling_mm_per_s": 0.06, "Vzz_1e21_V_per_m2": 0.81, "asymmetry": 0, "Vzz_axis": "along c"}}}, "structure": {"cell": {"a": 4.461, "c": 12.095}, "sites": [["Ba", "2a", 0, 0, 0], ["Ru", "4d", 0, 0.5, 0.25], ["Sb", "4e", 0, 0, 0.3565]], "relaxed_in": "r²SCAN+rVV10", "starting_structure": "a calculated one from the Materials Project"}, "ground_state": {"method": "r²SCAN+rVV10", "program": "dft", "energy_above_hull_meV_per_atom": 58, "magnetic_order": "none"}, "notes_on_the_results": {"notes": ["By Löwdin's projections, Ru's d orbitals hold 7.62 electrons, and dxy + dx²−y² − (dxz + dyz)/2 − dz² is −0.23, with z along the axis of Vzz. These counts move charge from anions to cations, so they compare only between sites with like neighbours, and to about 0.03 electron. A positive imbalance makes Vzz more positive, but uneven p orbitals, which aren't counted, often outweigh it."]}, "run_times": {"this_property": ["r²SCAN+rVV10 single point with electric field gradients (5 atoms, 3,888 k-points): 8 s on 16 vCPUs (AMD EPYC).", "r²SCAN+rVV10 single point with electric field gradients (5 atoms, 1,600 k-points): 16 s on 4 vCPUs (AMD EPYC).", "r²SCAN+rVV10 single point (5 atoms, 800 k-points): 14 s on 4 vCPUs (AMD EPYC).", "Together these used 4.1 vCPU-minutes."]}}